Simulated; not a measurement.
{"formula": "La4Rh", "space_group": "I4_1/amd", "property": "magnetic moments under pressure", "method": {"name": "r²SCAN, from cells of slightly less and more volume with the shape and atoms relaxed, at 0 K", "program": "dft", "known_error": "In our tests of r²SCAN on three strongly magnetic metals, the net moment's fall with pressure was within 12% of the measured one in two of them, but three times too small in YFe₂, and in 29 crystals whose d ln m/d ln V was 1 or more, another meta-GGA found no magnetic order in half, and typically differed by a factor of two in the rest."}, "caution": "The crystal's structure or ground state is in some doubt; see the notes after the results.", "structure": {"origin_choice": 2, "cell": {"a": 8.901, "c": 8.823}, "sites": [["La", "16h", 0, 0.046, 0.2096], ["Rh", "4a", 0, 0.75, 0.125]], "relaxed_in": "r²SCAN", "starting_structure": "a calculated one, made by putting other elements into a structure from the Materials Project or the Crystallography Open Database and relaxing it with the learned potential PET-OMat"}, "values": {"log_moment_slope_with_log_volume": 3.0, "hydrostatic_bulk_modulus_GPa": 33.3}, "ground_state": {"method": "r²SCAN", "program": "dft", "energy_above_hull_meV_per_atom": 0, "magnetic_order": "ferromagnetic", "kind_of_order_is_decided_in_this_method": false}, "notes_on_the_results": {"notes": ["With 2% less and more volume (steps of 0.02 in ln V), and the shape and atoms relaxed, in the same magnetic order, the pressure changes by +0.68 and −0.65 GPa, which is a bulk modulus of 33.3 GPa. Each 1% of volume changes a by 0.30% and c by 0.40%.", "The integral of the spin density's size, which is 0.16 μB per atom, changes by −6.71% when squeezed and by +5.30% when stretched, so d ln m/d ln V is 3.00. The net moment changes by −0.046 and +0.029 μB per formula unit.", "The remaining notes are on the crystal's structure and ground state.", "The magnetic order is undecided, since a rougher run with opposed spins, which are slight within the atomic spheres, ended near or below parallel spins and wasn't followed up. DFT often gives a metal weak moments that the real one lacks, so this one's may not be real."]}, "run_times": {"this_property": ["r²SCAN relaxation in a fixed cell, 5 runs (10 atoms, 256 k-points, spin-polarised): from 17 s (1 step) to 89 s (4 steps) on 16 vCPUs (AMD EPYC), summing to 3.9 min."]}}